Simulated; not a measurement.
{"formula": "C15H18N2O4S", "space_group": "P-1", "property": "relaxed structure and formation energy", "method": {"name": "r²SCAN+rVV10", "program": "dft", "known_error": "On molecular and organic crystals with hydrogen in our tests, none with a Hubbard U, it put 14 formation energies 0.1 eV per atom below their measured enthalpies, and made volumes 5% too small, on average. Its competing phases and elements may have used any of our builds. Put on one zero, their energies agreed within 0.13 meV per atom in nine of ten, but about one magnetic run in fifty ended in another state."}, "notes": ["The hull is built from a list of measured and predicted phases of these elements, in the same method. Most of those were relaxed by a learned potential and then loosely by DFT, which in a few left the potential's cell as it was.", "The formation energy leaves out zero-point energy, which matters with so much hydrogen, and in our tests those of compounds rich in N–H bonds lay 0.06 to 0.19 eV per atom below their measured enthalpies.", "The cohesive energy is relative to free atoms, and not to free molecules.", "An organic compound can lie far above the hull and still keep, since its bonds change only over high barriers.", "The groups are judged by their atoms' distances, and leave out bonds to metals.", "A label such as C1 counts that element's sites, in the structure's order.", "The formation energy is relative to graphite, H₂ molecules, O₂ molecules, N₂ molecules and orthorhombic S₈.", "Our list of phases has no other structure of this formula, so none was compared.", "In a crystal of molecules, the gap in r²SCAN+rVV10 was typically 35 to 45% narrower than by G₀W₀ in our tests."], "caution": "Some of these results are doubtful; see the notes after them.", "structure": {"cell": {"a": 6.241, "b": 10.602, "c": 11.433, "alpha": 75.77, "beta": 89.22, "gamma": 81.74}, "sites": [["C", "2i", 0.004, 0.045, 0.16], ["C", "2i", 0.0787, 0.4764, 0.2421], ["C", "2i", 0.1056, 0.5657, 0.3246], ["C", "2i", 0.1123, 0.4731, 0.846], ["C", "2i", 0.1128, 0.6741, 0.6105], ["C", "2i", 0.1928, 0.9738, 0.7681], ["C", "2i", 0.2319, 0.0987, 0.7052], ["C", "2i", 0.2544, 0.852, 0.4738], ["C", "2i", 0.2863, 0.4502, 0.1755], ["C", "2i", 0.344, 0.8623, 0.7673], ["C", "2i", 0.3149, 0.9397, 0.0841], ["C", "2i", 0.4222, 0.1091, 0.642], ["C", "2i", 0.425, 1.0025, 0.3583], ["C", "2i", 0.4133, 0.8021, 0.0825], ["C", "2i", 0.4656, 0.1266, 0.2946], ["H", "2i", 0.031, 0.1273, 0.4398], ["H", "2i", 0.0415, 0.417, 0.6256], ["H", "2i", 0.0805, 0.3826, 0.9096], ["H", "2i", 0.1425, 0.6597, 0.2697], ["H", "2i", 0.1312, 0.5454, 0.8973], ["H", "2i", 0.1157, 0.1843, 0.7065], ["H", "2i", 0.2405, 0.5231, 0.3884], ["H", "2i", 0.2618, 0.4522, 0.7999], ["H", "2i", 0.2723, 0.3773, 0.1243], ["H", "2i", 0.2631, 0.9997, -0.0057], ["H", "2i", 0.3081, 0.7671, 0.8174], ["H", "2i", 0.3159, 0.5414, 0.1128], ["H", "2i", 0.2977, 0.7553, 0.0431], ["H", "2i", 0.3466, 0.211, 0.2948], ["H", "2i", 0.4241, 0.4162, 0.2387], ["H", "2i", 0.4252, 0.991, 0.122], ["H", "2i", 0.4413, 0.1958, 0.9718], ["H", "2i", 0.4585, 0.7437, 0.1737], ["O", "2i", 0.0553, 0.3432, 0.318], ["O", "2i", 0.0492, 0.1513, 0.1053], ["O", "2i", 0.1263, 0.9302, 0.1588], ["O", "2i", 0.2651, 0.5919, 0.601], ["N", "2i", 0.0936, 0.8034, 0.5449], ["N", "2i", 0.243, 0.9779, 0.4238], ["S", "2i", 0.4871, 0.7507, 0.4451]], "relaxed_in": "r²SCAN+rVV10", "before_relaxation": {"source": "a measured one from the Crystallography Open Database", "space_group": "P-1", "cell": {"a": 6.303, "b": 10.791, "c": 11.909, "alpha": 80.58, "beta": 86.61, "gamma": 81.57}, "sites": [["C", "2i", 0.018, 0.0144, 0.1628], ["C", "2i", 0.0758, 0.4475, 0.251], ["C", "2i", 0.1011, 0.5421, 0.3271], ["C", "2i", 0.111, 0.5131, 0.8253], ["C", "2i", 0.1152, 0.6882, 0.6045], ["C", "2i", 0.1804, 0.9993, 0.765], ["C", "2i", 0.2219, 0.1144, 0.7044], ["C", "2i", 0.2618, 0.8519, 0.4732], ["C", "2i", 0.2806, 0.4177, 0.1824], ["C", "2i", 0.3313, 0.8904, 0.7627], ["C", "2i", 0.3351, 0.9081, 0.0871], ["C", "2i", 0.4131, 0.1197, 0.641], ["C", "2i", 0.4348, 0.989, 0.3612], ["C", "2i", 0.4356, 0.7748, 0.0812], ["C", "2i", 0.4777, 0.1047, 0.2995], ["H", "2i", 0.0187, 0.1407, 0.4485], ["H", "2i", 0.0224, 0.4496, 0.6221], ["H", "2i", 0.0958, 0.433, 0.8717], ["H", "2i", 0.1143, 0.6228, 0.2815], ["H", "2i", 0.1152, 0.5759, 0.8733], ["H", "2i", 0.1231, 0.1871, 0.7062], ["H", "2i", 0.2275, 0.5134, 0.3705], ["H", "2i", 0.2417, 0.505, 0.7798], ["H", "2i", 0.2654, 0.352, 0.1392], ["H", "2i", 0.2982, 0.952, 0.0116], ["H", "2i", 0.302, 0.8134, 0.8038], ["H", "2i", 0.3094, 0.4925, 0.1315], ["H", "2i", 0.3357, 0.7307, 0.0512], ["H", "2i", 0.3787, 0.1775, 0.3004], ["H", "2i", 0.3973, 0.3896, 0.2329], ["H", "2i", 0.4345, 0.9534, 0.1178], ["H", "2i", 0.4376, 0.2243, 0.9676], ["H", "2i", 0.4734, 0.7326, 0.1561], ["O", "2i", 0.0534, 0.324, 0.3236], ["O", "2i", 0.0621, 0.1131, 0.1102], ["O", "2i", 0.144, 0.9028, 0.1602], ["O", "2i", 0.2648, 0.6079, 0.5923], ["N", "2i", 0.0983, 0.8086, 0.5445], ["N", "2i", 0.2498, 0.9692, 0.4263], ["S", "2i", 0.4937, 0.7505, 0.4431]]}}, "values": {"formation_energy_eV_per_atom": -0.283, "energy_above_hull_meV_per_atom": 157, "cohesive_energy_eV_per_atom": 4.83, "band_gap_eV": 3.06, "gap_is_direct": false, "least_direct_gap_eV": 3.21, "density_g_per_cm3": 1.48, "volume_Å3_per_atom": 9.07, "magnetic_order": "none", "covalent_groups_of_non_metals_per_formula_unit": {"C15H18N2O4S": 1}, "dimensions_of_bonding": 0, "is_polar": false, "nearest_neighbours_Å": {"H–N": 1.03, "C–H": 1.08, "C–O": 1.22, "C–N": 1.31, "C–C": 1.38, "C–S": 1.74}, "neighbours": {"C1": "2 O at 1.22 and 1.34 Å (123° apart) and 1 C at 1.48 Å", "C2": "1 O at 1.49 Å and 3 C at 1.52 Å", "C3, C4, C9 and C14": "3 H at 1.09 Å and 1 C at 1.50 to 1.52 Å", "C5": "2 O at 1.22 and 1.33 Å and 1 N at 1.38 Å", "C6": "3 C (2 at 1.40 and 1 at 1.48 Å)", "C7, C10 and C15": "1 H at 1.08 Å and 2 C at 1.38 to 1.40 Å (C–C–C 118 to 121°)", "C8": "2 N at 1.31 and 1.36 Å (121° apart) and 1 S at 1.76 Å", "C11": "2 H at 1.09 Å (108° apart), 1 O at 1.45 Å and 1 C at 1.50 Å (O–C–C 107°)", "C12": "2 C at 1.39 and 1.41 Å (121° apart) and 1 S at 1.74 Å", "C13": "1 N at 1.37 Å and 2 C at 1.39 and 1.41 Å", "H1": "1 N at 1.03 Å, facing 1 N at 1.96 Å (N–H···N 172°)", "H2, H3, H4, H5, H6, H7, H8, H9, H10, H11, H12, H13, H14, H15, H16, H17 and H18": "1 C at 1.08 to 1.09 Å", "O1": "2 C at 1.33 and 1.49 Å (120° apart)", "O2 and O4": "1 C at 1.22 Å", "O3": "2 C at 1.34 and 1.45 Å (116° apart)", "N1": "1 H at 1.03 Å and 2 C at 1.36 and 1.38 Å (C–N–C 122°)", "N2": "2 C at 1.31 and 1.37 Å (110° apart)", "S": "2 C at 1.74 and 1.76 Å (88° apart)"}, "lowest_mixture_of_other_formulas": [{"formula": "C", "share_of_atoms": 0.362}, {"formula": "H2O", "space_group": "R-3", "share_of_atoms": 0.3, "formation_energy_eV_per_atom": -1.067, "structure_is_from": "the Materials Project"}, {"formula": "(NH4)2S", "space_group": "Fm-3m", "share_of_atoms": 0.275, "formation_energy_eV_per_atom": -0.377, "structure_is_from": "OQMD"}, {"formula": "CH4", "space_group": "I-43m", "share_of_atoms": 0.062, "formation_energy_eV_per_atom": -0.258, "structure_is_from": "the Materials Project"}], "energy_above_that_mixture_meV_per_atom": 157}, "measured": ["Measured at an unlisted temperature: a = 6.303 Å, b = 10.791 Å, c = 11.909 Å, α = 80.58°, β = 86.61° and γ = 81.57° (Lei et al., Acta Crystallographica E, 2010; COD 2225690). The relaxed volume is 8.2% smaller. In the measured cell, the relaxed fractional coordinates put the farthest atom 0.66 Å from its measured place."], "notes_on_the_results": {"notes": ["DFT reaches this structure both by itself and after a learned potential has taken the relaxation's first steps. No distortion of lower symmetry was looked for, except any that an order of spins or orbitals brings, so the crystal may be unstable against one.", "The crystal's relaxation moved far from the starting structure.", "Its volume ends 8% smaller than in the measured structure from which it began. The calculation leaves out thermal and zero-point expansion.", "The strongest bonds, judged by their lengths, form separate C₁₅H₁₈O₄N₂S groups, and the shortest contact between those is H–N at 1.96 Å. Between atoms other than H it is N–N at 2.98 Å.", "No moments survive from a start with parallel spins.", "The band gap is indirect, from the zone-boundary point k = (0, 0.5, 0.5) to the zone-boundary point k = (0.5, 0.5, 0.5). The least direct gap lies at the zone-boundary point k = (0, 0.5, 0). Here k is in the reciprocal axes of the conventional cell."]}, "run_times": {"relaxation_and_ground_state": ["The learned potential PET-MAD, first guess at the structure, which DFT may not use (80 atoms): 66 s on 4 vCPUs (AMD EPYC).", "r²SCAN+rVV10 single point, 2 runs (80 atoms, 16 k-points, spin-polarised): 30 to 46 s each on 16 vCPUs (Intel Xeon).", "r²SCAN+rVV10 relaxation, 5 runs (80 atoms): from 12 s (12 k-points, 2 steps) to 2.0 min (16 k-points, 14 steps) on 16 vCPUs (Intel Xeon), summing to 5.5 min.", "r²SCAN+rVV10 single point with band energies, 3 runs (80 atoms, 16 k-points): from 19 s (bands at 30 k-points) to 78 s (bands at 81 k-points) on 16 vCPUs (Intel Xeon), summing to 2.2 min.", "Together these used 2.5 vCPU-hours."]}}